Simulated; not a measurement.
{"formula": "Ba3CoRu2O9", "space_group": "Cmcm", "property": "surface energy and band edges", "of": {"face": "(1 1 0)", "termination": "half a plane of Ba2Co2, with O at 0.16 Å beneath it as cut"}, "method": {"name": "r²SCAN+U (U = 2.3 eV on Co) on a slab", "program": "dft", "known_error": "Magnets with a gap are untested, and on ten faces of other crystals ionisation energies were on average 0.8 eV too low in r²SCAN and 0.4 eV off in HSE06, and up to 1.7 and 1.1 too low. No slab in those tests had a U."}, "notes": ["The slab was started in the crystal's magnetic order, and no other was tried at the face.", "The band edges are the crystal's own, and leave out the face's states in the gap.", "The moments are sizes, for each element's outermost atoms, however deep those lie. Each is within a sphere whose radius is about 0.4 of its atom's shortest bond, so a change in that bond at the face changes the value by that alone.", "The cut leaves half of one plane on each side, and a face that ends in a whole plane can have very different values.", "The cut breaks 24.4 Ba–O (2.88 to 2.94 Å) and 7.3 Co–O (2.06 to 2.10 Å) bonds per nm², for the two new faces together.", "The slab is bare and stoichiometric. A learned potential (PET-OMat) chose its cut and starting positions, from which r²SCAN+U relaxed it, with its middle held. A reconstruction may have been missed.", "The remaining notes are on the crystal's structure and ground state.", "The crystal's structure is within 0.1 Å of space group P6_3/mmc.", "r²SCAN+U can choose the wrong magnetic order, or give one to a crystal that really has none.", "With a U, an order of the d orbitals can distort a crystal far more than it really does."], "caution": "Some of these results are doubtful; see the notes after them.", "structure": {"cell": {"a": 5.778, "b": 9.979, "c": 14.2}, "sites": [["Ba", "4c", 0, 0.0026, 0.25], ["Ba", "8f", 0, 0.3352, 0.0892], ["Co", "4a", 0, 0, 0], ["Ru", "8f", 0, 0.331, 0.6543], ["O", "4c", 0, 0.5184, 0.25], ["O", "8f", 0, 0.1671, 0.5855], ["O", "8g", 0.2266, 0.7435, 0.25], ["O", "16h", 0.2409, 0.4113, 0.5824]], "relaxed_in": "r²SCAN+U (U = 2.3 eV on Co)", "starting_structure": "a calculated one from the Materials Project", "slab": {"atoms": 240, "thickness_A": 20.0, "surface_cell": {"a": 11.53, "b": 14.2, "gamma": 90.0}}}, "values": {"surface_energy_J_per_m2": 0.92, "ionisation_energy_eV": 4.1, "electron_affinity_eV": 2.83, "gap_at_face_eV": 1.06, "filled_surface_states_above_valence_top_eV": 0.2, "tensile_surface_stress_averaged_over_directions_N_per_m": 0.1, "outer_atoms_move_out_from_slab_middle_A": {"Ba": -0.13, "Co": -0.56}, "moment_within_spheres_of_topmost_atoms_μB": {"Co": 2.3, "Ru": 1.38}, "their_moment_within_spheres_in_the_crystal_μB": {"Co": 2.62, "Ru": 1.41}}, "ground_state": {"method": "r²SCAN+U", "program": "dft", "energy_above_hull_meV_per_atom": 0, "magnetic_order": "antiferromagnetic"}, "notes_on_the_results": {"notes": ["A calculation of the band edges in HSE06 failed.", "In the slab's middle, the orbitals that have a U started from the crystal's own filling. Near its faces they went on from a thinner slab's, which had started from that too. The free atoms were slightly shaken. Some or all of the outer Co ions ended in another filling than the crystal's. The outer ions' other fillings weren't searched, and one may lie lower.", "The remaining notes are on the crystal's structure and ground state.", "The crystal's relaxation began in space group P6_3/mmc with 30 atoms in the primitive cell, and didn't keep that symmetry.", "The crystal has moments on Ru, which has no U, and in our tests on such compounds the gap in r²SCAN+U was typically a third of HSE06's.", "The ground state leaves out spin–orbit coupling, which is strong on Ru, and can change or remove the moments, and with them the order and any gap."]}, "run_times": {"this_property": ["The learned potential PET-OMat, first guess at the structure, which DFT may not use (60 atoms): 13 s on 4 vCPUs (AMD EPYC).", "The learned potential PET-OMat, screening and relaxations of candidate slabs, 5 runs: from 11 s (at most 96 atoms) to 16 min (at most 200 atoms, 9 faces) on 16 vCPUs, summing to 22 min.", "r²SCAN+U relaxation in a fixed cell, 3 runs (spin-polarised, cell with vacuum): from 21 min (180 atoms, 8 k-points, 8 steps) to 47 min (240 atoms, 4 k-points, 6 steps) on 32 vCPUs (Intel Xeon), summing to 91 min.", "r²SCAN+U relaxation in a fixed cell, 9 runs (spin-polarised): from 3.1 min (60 atoms, 20 k-points, 6 steps) to 31 min (120 atoms, 12 k-points, cell with vacuum, 7 steps) on 16 vCPUs (Intel Xeon), summing to 94 min.", "r²SCAN+U single point, 16 runs (spin-polarised): from 40 s (60 atoms, 6 k-points, cell with vacuum) to 27 min (240 atoms, 6 k-points, cell with vacuum) on 16 vCPUs, summing to 2.1 h.", "r²SCAN+U single point with band energies (240 atoms, 6 k-points, bands at 14 k-points, spin-polarised, cell with vacuum): 25 min on 32 vCPUs (Intel Xeon).", "r²SCAN+U single point with band energies, 3 runs (spin-polarised): from 26 s (60 atoms, 18 k-points, bands at 1 k-point) to 47 min (180 atoms, 10 k-points, bands at 22 k-points, cell with vacuum) on 16 vCPUs (Intel Xeon), summing to 66 min.", "HSE06 single point with band energies (60 atoms, 8 k-points, bands at 6 k-points, spin-polarised): 4.5 min on 32 vCPUs (Intel Xeon).", "HSE06 single point, out of memory, 2 runs (spin-polarised, cell with vacuum): 85 s (120 atoms, 6 k-points) and 2.7 min (180 atoms, 4 k-points) on 16 vCPUs (Intel Xeon).", "HSE06 single point, unfinished (60 atoms, 6 k-points, spin-polarised, cell with vacuum): 20 h on 16 vCPUs (Intel Xeon).", "HSE06 single point, with its SCF unconverged (120 atoms, 6 k-points, spin-polarised, cell with vacuum): 1.7 h on 32 vCPUs (Intel Xeon).", "Together these used 523 vCPU-hours.", "These runs were for 4 cuts of its faces together."]}}